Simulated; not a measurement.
{"formula": "RbNTeO3F4", "space_group": "P-1", "property": "Bader charges", "method": {"name": "r²SCAN, with Bader's analysis of the density", "program": "our DFT code", "known_error": "In our tests on over 100 crystals, our DFT code's and VASP's mean charges of an element differed by 0.01 e in the median, and by about 0.3 e at most, in perchlorates, where our DFT code's match a calculation with all the electrons."}, "notes": ["Sites are numbered by element in the order of the structure's list, and are given only where an element's atoms differ by 0.05 e or more.", "A Bader charge is not an oxidation state: in a salt it's usually smaller, and in an alloy it also counts how the atoms share the space.", "Our own script averages the atoms' charges, and gives any maximum of the density on a bond between two like atoms of a non-metal or metalloid to those atoms.", "The values leave out spin–orbit coupling.", "The remaining notes are on the crystal's structure and ground state.", "The gap in r²SCAN is typically 20 to 30% too narrow, by our tests."], "structure": {"cell": {"a": 8.411, "b": 8.423, "c": 10.236, "alpha": 71.09, "beta": 87.84, "gamma": 66.84}, "sites": [["Rb", "2i", 0.109, 0.2842, 0.3611], ["Rb", "2i", 0.363, 0.7628, 0.7369], ["N", "2i", -0.0012, 0.8129, 0.9841], ["N", "2i", 0.4987, 0.1696, 0.6356], ["Te", "2i", 0.1843, 0.7474, 0.3316], ["Te", "2i", 0.3249, 0.2759, 0.956], ["O", "2i", 0.0111, 0.7219, 0.1092], ["O", "2i", 0.1047, 0.8747, 0.9328], ["O", "2i", 0.135, 0.1558, 0.0942], ["O", "2i", 0.384, 0.1275, 0.6071], ["O", "2i", 0.3459, 0.9081, 0.3936], ["O", "2i", 0.4732, 0.2872, 0.6923], ["F", "2i", -0.0099, 0.3479, 0.6226], ["F", "2i", 0.0037, 0.9519, 0.3788], ["F", "2i", 0.1711, 0.5345, 0.8505], ["F", "2i", 0.2452, 0.6513, 0.5253], ["F", "2i", 0.2798, 0.3728, 0.1028], ["F", "2i", 0.3278, 0.4876, 0.3496], ["F", "2i", 0.4972, 0.6328, 0.0731], ["F", "2i", 0.5008, 0.0709, 0.104]], "relaxed_in": "r²SCAN", "starting_structure": "a calculated one from the Materials Project"}, "values": {"mean_charges_e": {"Rb": 0.94, "N": 0.9, "Te": 2.73, "O": -0.56, "F": -0.72}, "charges_of_unlike_sites_e": {"O1": -0.55, "O2": -0.5, "O3": -0.62, "O4": -0.52, "O5": -0.62, "O6": -0.55}, "mean_basin_volumes_Å3": {"Rb": 25.9, "N": 5.5, "Te": 15.8, "O": 15.3, "F": 15.6}}, "ground_state": {"method": "r²SCAN", "program": "our DFT code", "energy_above_hull_meV_per_atom": 0, "magnetic_order": "none"}, "run_times": {"this_property": ["Our DFT code, r²SCAN single point with Bader charges (40 atoms, 80 k-points): 46 s on 16 vCPUs (AMD EPYC)."]}}